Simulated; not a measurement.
{"material": "amorphous Ge₁₄Sb₁₀As₆Te₇₀", "family": "selector and phase-change alloys", "design": {"base": "Te", "second": "Ge", "second_percent": 14, "third": "As", "third_percent": 6, "fourth": "Sb", "fourth_percent": 10}, "nominal_atomic_percent": {"As": 6.0, "Ge": 14.0, "Sb": 10.0, "Te": 70.0}, "method": "One cell of this glass, which learned potentials quenched from the melt and DFT then relaxed. One cell's values scatter about the glass's. The melts were cooled under a load, which was chosen to bring six trial glasses near their measured densities. So fast a quench leaves more disorder than a real glass has, and the composition may really crystallise or unmix. The cells were relaxed in r²SCAN+rVV10 at one k-point, without spin, first by VASP and then more tightly by our DFT code, which moved this cell's atoms by up to 0.67 Å. The density, the neighbours, the spectrum and HSE06's levels are our DFT code's, of the cells as it left them. The moduli, the formation energy and any dielectric constant are VASP's, of the cells as VASP had left them. A cell counts as relaxed if no force is over 0.15 eV/Å. A learned potential proposes how the ions follow a strain or a field, and directions in which it slides are pinned. That can leave one cell's modulus a fifth too high. The moduli are Voigt's averages, an upper bound. Neighbours are counted within 0.4 Å of the sum of their covalent radii but not across four-membered rings, and their means are over the atoms. The mean bond length averages each kind of bond's median. The formation energy is from the elements' crystals and molecules, whose runs had their own cutoff and k-meshes, with no correction. The electrons' responses are plain r²SCAN's. The spectrum is our DFT code's, of independent electrons on a 2×2×2 mesh, with the empty bands raised by HSE06's shift. Tauc's line is fitted where α is 100,000 to 400,000 per cm. The index is at 1550 nm, from that spectrum alone. The index leaves out the defects' absorption, below the Tauc gap or under 0.25 eV in r²SCAN. From that cut up to the foot of the range of Tauc's fit, or to 0.2 eV above the cut if that is higher, ε₂ is capped by a curve of Tauc's form, (1 − cut/E)², which is scaled to meet the spectrum there, so that ε₂ falls to zero with no step. That shape is a choice. The cut, and the share of ε₂ that the cap keeps, are the whole glass's. A nearly gapless cell's index can be a fifth from the others'. In plain r²SCAN this cell's gap is 0.50 eV at Γ, but 0.37 eV on the spectrum's mesh, so a gap at Γ overstates its band gap.", "check_against_measurements": {"summary": "Against measurements on chalcogenide films and glasses, this method's mean error, and its root-mean-square error in a change, were: density 3% low and 4% (32 cases, and 1 with no value); Young's modulus 14% low and 20% (32 cases); index 7% high and 11% (18 cases); dielectric constant κ 4% high and 24% (8 cases, and 2 with no value); Tauc gap 22% low and 29% (27 cases). Over amorphous materials of all sorts, they were 1% high and 2% for 50 bond lengths, and 1% high and 13% for 53 coordination numbers. Between like materials the Tauc gap did no better than predicting no change. There were too few cases to judge dielectric constant κ. No formation energy or thermal conductivity was compared. The check didn't have the cap on the spectrum, or our DFT code's relaxation, spectra and levels, so the errors with those are untested.", "properties": {"density": {"bar": "met", "least_change_taken_as_resolved": "10%"}, "Young's modulus": {"bar": "missed, with an error in a change of 20%, against a bar of 13% and 44% for predicting no change", "least_change_taken_as_resolved": "22%"}, "refractive index": {"bar": "missed, with an error in a change of 11%, against a bar of 3.5% and 22% for predicting no change", "least_change_taken_as_resolved": "13%"}, "mean bond length": {"bar": "missed, with an error in a change of 2.7% among films, against a bar of 2% and 22% for predicting no change", "least_change_taken_as_resolved": "4%"}, "mean coordination number": {"bar": "missed, with an error in a change of 13% (15% among films), against a bar of 10% and 69% for predicting no change", "least_change_taken_as_resolved": "17%"}}, "failed": {"Tauc gap, between like materials": "an error in a change of 29%, against a bar of 9% and 24% for predicting no change"}}, "atoms_in_the_cell": {"As": 6, "Ge": 14, "Sb": 10, "Te": 70}, "density_g_per_cm3": 5.455, "youngs_modulus_gpa": null, "mean_coordination": 2.52, "mean_bond_length_angstrom": 2.728, "formation_energy_ev_per_atom": 0.058, "static_dielectric_constant": null, "refractive_index": 4.35, "tauc_gap_ev": 0.676, "bulk_modulus_gpa": null, "shear_modulus_gpa": null, "electronic_dielectric_constant": null, "hse06_gap_between_levels_at_gamma_ev": 0.736, "failures": [], "structure_from_the_learned_potential": {"cubic_cell_side_angstrom": 14.993, "positions_angstrom": {"As": [[10.147, 11.674, 10.938], [5.665, 1.819, 3.88], [9.81, 14.429, 2.184], [14.269, 3.94, 9.389], [6.75, 5.917, 8.018], [8.096, 7.614, 13.941]], "Ge": [[5.894, 1.03, 12.607], [3.051, 11.064, 0.05], [3.475, 2.952, 3.509], [5.216, 4.297, 13.649], [5.119, 12.208, 1.161], [5.389, 8.9, 6.37], [5.045, 10.836, 9.537], [2.926, 13.236, 11.81], [2.402, 1.84, 13.264], [3.734, 2.366, 7.326], [1.701, 13.078, 3.309], [14.625, 6.737, 6.623], [5.639, 5.92, 3.712], [1.273, 9.462, 14.129]], "Sb": [[7.523, 2.213, 7.729], [9.348, 11.007, 4.475], [7.7, 13.123, 7.509], [10.417, 14.659, 12.512], [14.375, 13.404, 12.667], [9.967, 3.344, 3.913], [0.495, 0.809, 6.001], [10.557, 5.008, 14.848], [13.86, 10.939, 2.045], [13.117, 2.254, 13.73]], "Te": [[3.9, 7.512, 4.797], [7.264, 13.613, 0.429], [14.781, 1.176, 11.738], [0.75, 9.131, 6.393], [10.921, 2.33, 11.919], [2.038, 13.618, 14.257], [7.245, 3.193, 12.109], [1.102, 3.455, 0.179], [1.179, 13.02, 5.862], [14.502, 13.772, 2.05], [7.843, 13.423, 3.692], [4.447, 11.115, 12.114], [2.081, 10.628, 2.553], [1.774, 1.147, 8.48], [1.899, 9.082, 11.617], [8.755, 6.307, 11.724], [13.192, 0.44, 7.542], [10.378, 12.367, 6.746], [4.009, 4.941, 1.928], [5.292, 3.28, 9.223], [6.495, 7.265, 10.322], [13.081, 5.058, 13.008], [4.056, 0.381, 10.812], [8.888, 1.92, 1.717], [1.115, 5.604, 8.447], [2.525, 3.973, 5.705], [13.574, 10.736, 5.457], [13.875, 10.544, 14.153], [6.72, 3.926, 5.062], [8.359, 0.114, 9.485], [4.076, 14.025, 2.781], [11.418, 8.395, 2.023], [7.589, 10.793, 9.144], [0.509, 7.893, 3.053], [13.461, 9.955, 9.352], [4.528, 8.464, 1.051], [8.988, 4.638, 8.422], [1.529, 1.694, 2.332], [11.642, 14.785, 4.186], [9.647, 1.165, 5.76], [6.311, 10.204, 2.381], [12.167, 14.352, 14.703], [12.103, 6.541, 7.305], [5.088, 11.386, 5.569], [10.841, 9.402, 9.761], [5.228, 7.753, 13.416], [12.035, 5.415, 2.187], [4.829, 1.77, 14.833], [10.869, 11.389, 1.997], [0.907, 5.442, 12.631], [11.639, 8.776, 4.938], [12.556, 2.289, 3.254], [14.376, 7.981, 11.101], [1.094, 7.082, 0.345], [12.91, 3.203, 7.229], [10.228, 11.189, 13.527], [7.768, 5.032, 0.808], [7.803, 7.939, 6.409], [14.706, 5.504, 4.285], [10.902, 7.754, 14.077], [7.927, 6.889, 2.898], [7.671, 10.114, 13.216], [4.074, 12.623, 7.949], [12.333, 5.653, 10.037], [0.954, 12.692, 10.255], [12.192, 13.322, 10.589], [3.224, 3.991, 11.669], [5.079, 0.485, 6.072], [7.069, 13.719, 12.673], [4.023, 8.578, 8.619]]}}, "structure_relaxed_by_dft": {"cubic_cell_side_angstrom": 15.235, "positions_angstrom": {"As": [[10.408, 11.499, 10.933], [5.621, 1.865, 3.946], [9.906, 14.597, 2.455], [14.607, 3.949, 9.382], [6.928, 5.993, 8.24], [8.456, 7.674, 14.043]], "Ge": [[5.814, 1.324, 12.925], [2.926, 11.244, 0.104], [3.491, 3.095, 3.58], [5.554, 4.843, 14.342], [5.126, 12.372, 0.986], [5.745, 8.989, 6.738], [4.898, 11.111, 9.984], [3.036, 13.68, 12.186], [2.456, 2.555, 13.818], [3.656, 2.448, 7.387], [1.739, 13.209, 3.353], [14.849, 6.729, 6.435], [5.699, 6.009, 3.868], [1.253, 9.666, 14.299]], "Sb": [[7.481, 2.225, 7.904], [8.548, 11.385, 4.962], [7.614, 13.626, 7.973], [10.933, 14.7, 12.071], [14.617, 13.057, 12.968], [10.144, 3.476, 3.588], [0.249, 0.735, 6.169], [10.888, 5.169, 14.935], [13.86, 11.168, 2.188], [13.493, 2.29, 13.658]], "Te": [[4.161, 7.694, 5.136], [7.174, 14.013, 0.423], [0.599, 1.426, 12.289], [0.578, 9.235, 6.283], [11.895, 1.98, 11.361], [1.748, 13.717, 14.575], [7.248, 3.511, 12.556], [0.938, 3.707, 0.395], [1.157, 13.189, 5.876], [14.708, 13.924, 2.146], [7.83, 13.947, 3.938], [4.527, 11.518, 12.575], [2.216, 10.752, 2.683], [1.656, 1.277, 8.54], [1.959, 9.291, 11.838], [9.093, 6.266, 11.867], [13.369, 0.241, 7.896], [10.02, 12.431, 7.117], [3.996, 5.172, 2.095], [5.268, 3.233, 9.359], [6.787, 7.312, 10.57], [13.152, 5.084, 12.938], [4.162, 0.552, 10.99], [8.86, 1.712, 1.794], [1.077, 5.688, 8.367], [2.5, 4.114, 5.755], [13.644, 10.941, 5.495], [14.018, 10.609, 14.314], [6.796, 3.927, 5.115], [8.646, 0.386, 9.758], [4.196, 14.035, 2.897], [11.307, 8.751, 2.469], [7.435, 11.526, 9.823], [0.702, 8.101, 3.001], [13.68, 9.668, 9.274], [4.505, 8.574, 0.796], [9.055, 4.509, 8.571], [1.667, 1.729, 2.295], [11.773, 15.168, 4.276], [10.217, 1.647, 5.743], [6.412, 10.263, 1.886], [12.609, 14.362, 14.423], [12.368, 6.157, 7.046], [5.817, 11.47, 5.944], [11.174, 9.104, 10.155], [5.361, 7.549, 13.488], [12.712, 5.459, 1.833], [4.34, 1.247, 15.095], [11.021, 11.489, 1.979], [0.847, 5.42, 12.802], [11.507, 9.237, 5.334], [12.717, 2.774, 2.692], [14.887, 7.933, 11.175], [1.154, 7.333, 0.223], [13.117, 3.083, 7.339], [10.26, 11.445, 13.58], [7.977, 5.058, 0.883], [8.115, 7.958, 6.838], [0.005, 5.566, 4.096], [11.097, 7.989, 14.561], [7.885, 7.01, 2.847], [7.887, 10.092, 13.204], [3.434, 12.643, 8.49], [12.652, 5.665, 9.951], [1.334, 12.956, 10.303], [12.525, 12.921, 10.432], [3.491, 4.468, 12.349], [4.698, 0.5, 5.999], [7.382, 14.458, 12.988], [4.343, 8.678, 8.997]]}}, "structure_as_vasp_had_left_it": {"cubic_cell_side_angstrom": 15.177, "positions_angstrom": {"As": [[10.291, 11.585, 11.214], [5.686, 1.843, 3.971], [9.859, 14.547, 2.357], [14.554, 3.907, 9.393], [6.904, 6.003, 8.172], [8.374, 7.67, 14.039]], "Ge": [[5.796, 1.294, 12.797], [2.918, 11.237, 15.146], [3.549, 3.06, 3.572], [5.541, 4.789, 14.256], [5.111, 12.3, 0.97], [5.592, 9.022, 6.678], [4.925, 11.035, 9.838], [2.988, 13.576, 12.031], [2.451, 2.523, 13.774], [3.644, 2.427, 7.388], [1.765, 13.292, 3.319], [14.821, 6.754, 6.503], [5.674, 6.016, 3.873], [1.247, 9.611, 14.137]], "Sb": [[7.487, 2.205, 7.868], [9.108, 11.217, 4.657], [7.594, 13.432, 7.704], [10.828, 14.729, 12.074], [14.515, 13.083, 12.85], [10.116, 3.45, 3.627], [0.172, 0.815, 6.153], [10.788, 5.117, 14.899], [14.075, 11.006, 2.236], [13.427, 2.294, 13.663]], "Te": [[4.064, 7.705, 5.033], [7.149, 13.958, 0.382], [0.57, 1.404, 12.259], [0.588, 9.278, 6.552], [11.804, 2.06, 11.364], [1.781, 13.664, 14.457], [7.247, 3.491, 12.456], [0.943, 3.658, 0.443], [1.176, 13.211, 5.846], [14.634, 13.879, 2.137], [7.86, 13.706, 3.875], [4.572, 11.476, 12.437], [2.065, 10.814, 2.556], [1.619, 1.278, 8.525], [1.915, 9.299, 11.666], [9.044, 6.22, 11.886], [13.283, 0.2, 7.904], [10.15, 12.396, 6.998], [4.003, 5.142, 2.077], [5.276, 3.25, 9.318], [6.767, 7.311, 10.516], [13.127, 5.114, 12.959], [4.113, 0.508, 10.888], [8.854, 1.769, 1.726], [1.122, 5.614, 8.38], [2.532, 4.093, 5.731], [13.737, 10.973, 5.451], [13.983, 10.611, 14.294], [6.805, 3.945, 5.127], [8.595, 0.26, 9.647], [4.262, 13.986, 2.9], [11.366, 8.634, 2.463], [7.472, 11.301, 9.536], [0.595, 8.089, 2.966], [13.317, 9.64, 9.206], [4.494, 8.507, 0.801], [9.045, 4.532, 8.52], [1.713, 1.686, 2.298], [11.749, 15.08, 4.198], [10.139, 1.544, 5.723], [6.345, 10.197, 1.975], [12.48, 14.32, 14.448], [12.337, 6.125, 7.073], [5.448, 11.524, 5.988], [10.922, 9.15, 10.429], [5.336, 7.51, 13.425], [12.638, 5.411, 1.844], [4.372, 1.224, 15.006], [10.792, 11.42, 2.168], [0.891, 5.493, 12.796], [11.618, 9.15, 5.343], [12.692, 2.707, 2.749], [14.732, 7.983, 10.998], [1.085, 7.238, 0.108], [13.034, 3.069, 7.35], [10.246, 11.508, 13.89], [7.939, 5.057, 0.912], [7.988, 8.007, 6.709], [15.143, 5.624, 4.119], [11.036, 7.956, 14.575], [7.908, 6.992, 2.921], [7.928, 10.124, 13.215], [3.417, 12.408, 8.205], [12.606, 5.638, 10.002], [1.241, 12.903, 10.227], [12.429, 12.914, 10.452], [3.477, 4.426, 12.27], [4.762, 0.485, 6.038], [7.375, 14.37, 12.876], [4.311, 8.563, 8.987]]}}, "notes_on_the_results": {"why_null": "Values of youngs_modulus_gpa, bulk_modulus_gpa, shear_modulus_gpa, electronic_dielectric_constant and static_dielectric_constant that aren't known to be sound are left out."}, "run_times": ["melt and quench on a learned NEP in LAMMPS, and an anneal on PET-MAD-S 1.6, 6 runs (100 atoms): 843 to 1,000 s each on 4 vCPUs (AMD EPYC).", "r²SCAN+rVV10 relaxation in our DFT code, 6 runs (100 atoms): 93 to 1,416 s each on 8 vCPUs (AMD EPYC, Intel Xeon).", "r²SCAN optical spectrum and HSE06 levels in our DFT code, 6 runs (100 atoms): 130 to 238 s each on 16 vCPUs (AMD EPYC, Intel Xeon)."]}